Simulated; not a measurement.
{"formula": "NiIr", "space_group": "I4_1/amd", "property": "magnetic ground state among collinear orders", "method": {"name": "r²SCAN", "program": "dft", "known_error": "On metals of V to Ni other than oxides and halides in our tests, it told rightly whether a magnet has a net moment or is an antiferromagnet in 82 of 96, made strong magnets' net moments 14% too large on average, and gave moments to 13 of 22 that have no magnetic order. Its competing phases and elements may have used any of our builds. Put on one zero, their energies agreed within 0.13 meV per atom in nine of ten, but about one magnetic run in fifty ended in another state."}, "notes": ["The moments are spins alone, and a site's is that within a sphere whose radius is about 0.4 of its atom's shortest bond.", "The values with spin–orbit coupling rest on a further run, with no atom moved and the spins started along c. All the others leave it out.", "Plain r²SCAN's moments in the antiferromagnetic metals that we tested were about right where the measured ones are large, but 1 to 2 μB too high where those are about 2 μB or less. Plain r²SCAN also gives moments, small or large, to many metals that have no magnetic order."], "caution": "Some of these results are doubtful; see the notes after them.", "structure": {"origin_choice": 2, "cell": {"a": 3.636, "c": 7.491}, "sites": [["Ni", "4a", 0, 0.75, 0.125], ["Ir", "4b", 0, 0.25, 0.375]], "relaxed_in": "r²SCAN", "starting_structure": "a calculated one from the Alexandria database"}, "values": {"magnetic_order": "antiferromagnetic", "kind_of_order_is_decided_in_this_method": false, "net_moment_μB_per_formula_unit": 0.0, "site_moments_μB": {"Ni": [0.22, -0.22]}, "with_spin_orbit": {"sizes_of_spin_moments_μB": {"Ni": 0.01}}, "without_it_on_the_same_k_points": {"sizes_of_spin_moments_μB": {"Ni": 0.18}}, "list_of_orders": [{"order": "the ground state's order (spins opposed in 3/4 of the Ni–Ni pairs at 2.61 Å)", "energy_meV_per_magnetic_atom": -1.2}, {"order": "parallel spins (0.1 μB on Ni)", "energy_meV_per_magnetic_atom": -0.5}, {"order": "no moments", "energy_meV_per_magnetic_atom": 0}]}, "ground_state": {"method": "r²SCAN", "program": "dft", "energy_above_hull_meV_per_atom": 0}, "notes_on_the_results": {"notes": ["By their coarse meshes of k-points, the list's energies can be several meV off.", "The magnetic order is undecided, since the lowest states are too close to rank with confidence. The values are for one of them. Spins are opposed in 3/4 of the Ni–Ni pairs at 2.61 Å and in half at 3.64 Å. Only some starts reach its moments, and DFT often gives such a metal moments that the real one lacks, so this one's may not be real.", "This is the lowest state found from eight collinear starts. The list's distances and energies, per Ni, are from rougher runs with fewer k-points, on the structure relaxed from parallel spins. With the two compared states relaxed and with the full k-points, this state lies 0.7 meV per Ni below the state without moments.", "The moments vanish in a run with spin–orbit coupling, so the magnetic order that is given may exist only without it."]}}